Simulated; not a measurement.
{"property": "hyperfine couplings of a paramagnetic defect, as ESR and ENDOR would see them", "host": "θ-Al₂O₃", "formula": "Al2O3", "defect": "a vacancy of Al", "symbol": "v_Al", "charge": 1, "spin_S": "1", "lies_on": "site 1 of Al's 2 kinds (4 O at a mean 1.77 Å in the crystal)", "method": "Every coupling is calculated by DFT, and not measured, in the plane-wave PAW program VASP 6.6.1 (a patched build), with the tensors as in Szász, Hornos, Marsman and Gali (Phys. Rev. B 88, 075202). Each is under its method's name: the screened hybrid HSE06; DD-PBE0, an unscreened hybrid with a share of 1/ε∞ = 0.332 of exact exchange (with ε∞ from r²SCAN in our DFT code); the meta-GGA r²SCAN; or the GGA PBEsol. With less exact exchange a trapped carrier tends to spread further. The cell has 190 sites, on r²SCAN's lattice from our DFT code, with the Γ point alone, a cutoff of 400 eV and the PAW files Al_GW and O. The starting structure and the spin came from an earlier search over sites, shapes and spins, in r²SCAN and HSE06 in our DFT code. HSE06 relaxed it at that spin, aiming at forces under 0.05 eV/Å. Each method was then made self-consistent at that one structure and spin, from HSE06's orbitals. The contact term includes VASP's perturbative term for the core's polarisation at O, which VASP finds with a GGA's potential in every method. It leaves out the frozen core's polarisation at Al. No zero-field splitting is given, since this method can't give one for spins on heavier atoms or on separate anions. The calculation is scalar-relativistic, with no spin–orbit coupling, and so has no g shift and no orbital term. It has no vibrations either. Nuclear spins, moments and abundances are from EasySpin's table, after Stone (IAEA INDC(NDS)-0658 and 0650).", "lab_check": "For nuclei other than transition-metal guests' own, the method passed its check against 73 measured couplings of 45 centres: HSE06's median error in a coupling's size was 7%, with 65 within 30%. DD-PBE0's was 7%, r²SCAN's 10% and PBEsol's 19%. HSE06's median error in 16 measured quadrupole couplings' sizes was 8%, and 58 of 71 centres had the point group of their source's model. Signs weren't checked, and many of the measured values were read from abstracts or from others' tables. Another 8 measured centres have no finished calculation.", "known_error": "In tests in HSE06 on a few centres, the largest coupling of the atom with the most spin changed by up to 7% in a cell twice as large (5 centres, in SiC, AlN, Si₃N₄ and HfO₂), by up to 3% with a higher cutoff and finer grids (9 centres), and by under 1% when relaxed further (10). In the first two of those tests, weaker couplings changed by up to 11% and 6%. All of those were at the Γ point. For five more centres in smaller cells of InGaZnO₄, In₂O₃ and ZnO, three of them at a mean-value point, the higher cutoff and finer grids changed none by over 4%. In narrower gaps the spin reaches further, and the errors are larger: for Se⁺ in Si, in PBEsol, 512 sites on a mesh changed the nearest Si's coupling by about 20%, and a weaker one by over a factor of two. Each PAW file was tested on a few small radicals or free ions, against all-electron X2C in PySCF in the same functional, with the coupling's operator by our own code. Each isotope below has VASP's error in a for the worst test with s-like spin, and for the worst with pure p or d spin, whose a comes from polarisation alone, where there was such a test. Those errors are percentages of the all-electron HSE06 value, and a positive one lies on the side away from zero. With p or d spin, much of r²SCAN's and PBEsol's difference from HSE06 in a is this error in the core's treatment, so b and the atoms' spins compare the functionals more fairly. The field gradients weren't tested in that way. Quadrupole couplings of B, Zn, Ga, Ge and In may be somewhat off. Searching 61 defects again, with three times the random moves, found a lower state at 7 of their 183 stable charges (4%).", "definitions": "Couplings are for H = S·A·I, with the state's whole spin S, and include the sign of the isotope's magnetic moment. The isotropic part a is the contact term. The axial part b is half of the dipolar principal value of largest size, so an axial tensor has a + 2b along its axis and a − b across it. At g = 2, 28.0 MHz splits a line by 1 mT. Vzz is the electric field gradient's principal value of largest size, and η is |Vxx − Vyy|/|Vzz|. In the methods other than HSE06, b and Vzz are from the principal values whose axes lie nearest to HSE06's. An atom's spin is the net spin, in electrons, of all the space that is nearer to it than to any other atom, so a vacancy's is shared among its neighbours. The parts by angular momentum are those within its PAW sphere, which misses much of a diffuse orbital and can take in some of a neighbour's. Places are in Å from the defect's middle. They and the axes are in the Cartesian frame of the primitive cell below. A small v is a vacancy.", "notes": ["The search left doubts about this state, such as whether the rearranged host holds its carrier as much as the defect does, or whether it's the lowest.", "The quadrupole coupling of Al may be somewhat too small, through its PAW file."], "structure_in_HSE06": {"in_words": "One Al lies between the sites, with 6 O at 1.79 to 2.27 Å. A 4-fold site of Al is empty, 1.67 Å from the Al. A 4-fold site of Al is empty, 1.83 Å from the Al. The two empty sites are 3.49 Å apart. Of the host's other atoms, these have drawn together: O–O from 2.81 to 1.32 Å. Of the host's other atoms, these have drawn apart: Al–O from 1.87 to 2.80 Å and O–Al from 1.87 to 2.79 Å. A host's atom between the sites, with an empty site beside it, has sometimes just swung aside, with its bonds whole.", "atoms_as_element_x_y_z_spin": ["Al -0.02 -0.10 0.06 0.00", "O -0.29 1.19 -1.78 0.35", "O -0.74 0.56 -2.84 0.59", "O -0.34 -1.36 1.29 0.01", "O 0.33 -1.35 -1.23 0.00", "O -0.30 1.47 0.96 0.00", "O 1.13 0.02 3.36 0.91", "O 1.89 0.13 0.10 0.00", "O -1.95 0.00 -0.21 0.01"]}, "spin_on_all_atoms_by_element": {"HSE06": {"Al": -0.01, "O": 2.01}, "DD-PBE0": {"Al": -0.01, "O": 2.01}, "r²SCAN": {"Al": -0.02, "O": 2.02}, "PBEsol": {"Al": -0.01, "O": 2.01}}, "isotopes": {"²⁷Al": {"I": "5/2", "γ/2π_MHz/T": 11.103, "Q_barn": 0.1466, "natural_abundance_percent": 100.0, "tests_on_radicals": {"with s-like spin": {"all_electron_a_in_HSE06_MHz": 640, "VASP's_error_percent": {"HSE06": -1, "r²SCAN": -5, "PBEsol": 0}}, "with pure p spin": {"all_electron_a_in_HSE06_MHz": -118, "VASP's_error_percent": {"HSE06": 4, "r²SCAN": 11, "PBEsol": -4}}, "VASP's_error_in_b_in_HSE06_percent": 0}}, "¹⁷O": {"I": "5/2", "γ/2π_MHz/T": -5.774, "Q_barn": -0.0256, "natural_abundance_percent": 0.038, "tests_on_radicals": {"with s-like spin": {"all_electron_a_in_HSE06_MHz": -275, "VASP's_error_percent": {"HSE06": 3, "r²SCAN": 15, "PBEsol": 6}}, "with pure p spin": {"all_electron_a_in_HSE06_MHz": -58.8, "VASP's_error_percent": {"HSE06": 5, "r²SCAN": 69, "PBEsol": 19}}, "VASP's_error_in_b_in_HSE06_percent": 2}}}, "about_the_shells": "No symmetry was imposed on the runs. The approximate point group has those of the crystal's operations that keep the nearby atoms within 0.07 Å (0.2 Å in a flexible network, if its bonds match), and the main spins and their couplings within 15%, in HSE06 or on a mesh if one was run. Spins and tensors are averaged over it, since the supercell and its k-point often have less symmetry than the defect. Where they split like nuclei by more than that, the group found is too low. A shell is the nuclei of one element that lie about as far from the defect's middle and whose principal values match within about 5% of the largest, by symmetry or by chance. Its values are their mean, and its place, neighbours and axis are those of one of them. Only the defect's own atoms, those with the most spin and the most strongly coupled are given, and none that lies nearly as close to the defect's image in the next cell. The values are for one frozen structure, whose spin can be gathered on fewer atoms than ESR finds. A real centre that hops or tunnels between like distortions shows their average, and one on another of the host's sites may differ.", "approximate_point_group": "C1", "shells": [{"nucleus": "²⁷Al", "count": 1, "role": "the defect's own", "place_Å": "-0.02 -0.10 0.06", "from_the_nearest_atom_with_the_most_spin_Å": 3.49, "neighbours": "5 O at 1.79 to 1.95 Å", "spin_on_each_atom": {"HSE06": -0.002, "DD-PBE0": -0.002, "r²SCAN": -0.002, "PBEsol": -0.002}, "spin_in_its_sphere_in_HSE06": {"p": -0.001}, "isotropic_a_MHz": {"HSE06": -1.31, "DD-PBE0": -1.16, "r²SCAN": -1.74, "PBEsol": -2.49}, "axial_b_MHz": {"HSE06": 0.54, "DD-PBE0": 0.55, "r²SCAN": 0.51, "PBEsol": 0.47}, "principal_values_in_HSE06_MHz": [-1.91, -1.79, -0.23], "axis_of_b_in_HSE06": "0.23 -0.25 0.94", "quadrupole_coupling_eQVzz/h_MHz": {"HSE06": -8.86, "DD-PBE0": -8.92, "r²SCAN": -8.52, "PBEsol": -8.63}, "η_in_HSE06": 0.59}, {"nucleus": "¹⁷O", "count": 1, "role": "the one with the most spin in HSE06", "place_Å": "1.13 0.02 3.36", "neighbours": "2 Al at 1.89 to 1.90 Å", "spin_on_each_atom": {"HSE06": 0.905, "DD-PBE0": 0.923, "r²SCAN": 0.867, "PBEsol": 0.758}, "spin_in_its_sphere_in_HSE06": {"s": 0.013, "p": 0.713}, "isotropic_a_MHz": {"HSE06": -23.7, "DD-PBE0": -26.5, "r²SCAN": -50.9, "PBEsol": -14.6}, "core's_part_of_a_in_HSE06_MHz": 55.9, "axial_b_MHz": {"HSE06": -66.8, "DD-PBE0": -67.7, "r²SCAN": -64.7, "PBEsol": -55.7}, "principal_values_in_HSE06_MHz": [-157, 43.4, 42.8], "axis_of_b_in_HSE06": "0.87 0.01 0.50", "quadrupole_coupling_eQVzz/h_MHz": {"HSE06": -15.6, "DD-PBE0": -15.8, "r²SCAN": -14.9, "PBEsol": -12.6}, "η_in_HSE06": 0.22}, {"nucleus": "¹⁷O", "count": 1, "place_Å": "-0.74 0.56 -2.84", "from_the_nearest_atom_with_the_most_spin_Å": 6.5, "neighbours": "1 O at 1.32 Å and 1 Al at 2.07 Å", "spin_on_each_atom": {"HSE06": 0.588, "DD-PBE0": 0.609, "r²SCAN": 0.553, "PBEsol": 0.502}, "spin_in_its_sphere_in_HSE06": {"s": 0.011, "p": 0.491}, "isotropic_a_MHz": {"HSE06": -27.4, "DD-PBE0": -32.2, "r²SCAN": -40.2, "PBEsol": -12.4}, "core's_part_of_a_in_HSE06_MHz": 42.4, "axial_b_MHz": {"HSE06": -51.1, "DD-PBE0": -53.0, "r²SCAN": -48.5, "PBEsol": -42.5}, "principal_values_in_HSE06_MHz": [-130, 24.5, 23.1], "axis_of_b_in_HSE06": "0.93 -0.01 -0.37", "quadrupole_coupling_eQVzz/h_MHz": {"HSE06": 16.5, "DD-PBE0": 16.8, "r²SCAN": 16.1, "PBEsol": 14.8}, "η_in_HSE06": 0.76}, {"nucleus": "¹⁷O", "count": 1, "place_Å": "-0.29 1.19 -1.78", "from_the_nearest_atom_with_the_most_spin_Å": 5.46, "neighbours": "1 O at 1.32 Å and 1 Al at 1.90 Å", "spin_on_each_atom": {"HSE06": 0.353, "DD-PBE0": 0.346, "r²SCAN": 0.347, "PBEsol": 0.339}, "spin_in_its_sphere_in_HSE06": {"s": 0.007, "p": 0.289}, "isotropic_a_MHz": {"HSE06": -18.4, "DD-PBE0": -21.2, "r²SCAN": -25.7, "PBEsol": -8.84}, "core's_part_of_a_in_HSE06_MHz": 25.9, "axial_b_MHz": {"HSE06": -32.1, "DD-PBE0": -31.9, "r²SCAN": -31.3, "PBEsol": -29.3}, "principal_values_in_HSE06_MHz": [-82.6, 14.6, 12.9], "axis_of_b_in_HSE06": "0.92 0.06 -0.39", "quadrupole_coupling_eQVzz/h_MHz": {"HSE06": -14.5, "DD-PBE0": -14.8, "r²SCAN": -14.6, "PBEsol": -13.7}, "η_in_HSE06": 0.57}, {"nucleus": "²⁷Al", "count": 2, "place_Å": "0.75 1.52 4.46", "from_the_nearest_atom_with_the_most_spin_Å": 1.89, "neighbours": "6 O at 1.84 to 2.00 Å", "spin_on_each_atom": {"HSE06": -0.005, "DD-PBE0": -0.005, "r²SCAN": -0.006, "PBEsol": -0.004}, "spin_in_its_sphere_in_HSE06": {"s": -0.003, "p": -0.005, "d": -0.001}, "isotropic_a_MHz": {"HSE06": -12.1, "DD-PBE0": -12.2, "r²SCAN": -12.3, "PBEsol": -11.7}, "axial_b_MHz": {"HSE06": 0.59, "DD-PBE0": 0.59, "r²SCAN": 0.51, "PBEsol": 0.49}, "principal_values_in_HSE06_MHz": [-12.7, -12.6, -10.9], "axis_of_b_in_HSE06": "-0.24 0.80 0.55", "quadrupole_coupling_eQVzz/h_MHz": {"HSE06": 3.55, "DD-PBE0": 3.61, "r²SCAN": 3.3, "PBEsol": 3.35}, "η_in_HSE06": 0.38}, {"nucleus": "¹⁷O", "count": 1, "place_Å": "2.59 -1.39 5.03", "from_the_nearest_atom_with_the_most_spin_Å": 2.63, "neighbours": "4 Al at 1.80 to 2.04 Å", "spin_on_each_atom": {"HSE06": 0.029, "DD-PBE0": 0.026, "r²SCAN": 0.035, "PBEsol": 0.045}, "spin_in_its_sphere_in_HSE06": {"s": 0.001, "p": 0.026}, "isotropic_a_MHz": {"HSE06": -3.42, "DD-PBE0": -3.71, "r²SCAN": -4.19, "PBEsol": -2.36}, "core's_part_of_a_in_HSE06_MHz": 2.15, "axial_b_MHz": {"HSE06": -2.81, "DD-PBE0": -2.54, "r²SCAN": -3.33, "PBEsol": -3.85}, "principal_values_in_HSE06_MHz": [-9.03, -0.63, -0.59], "axis_of_b_in_HSE06": "0.48 -0.55 0.68", "quadrupole_coupling_eQVzz/h_MHz": {"HSE06": -0.96, "DD-PBE0": -0.97, "r²SCAN": -0.9, "PBEsol": -0.88}, "η_in_HSE06": 0.59}, {"nucleus": "¹⁷O", "count": 1, "place_Å": "2.59 1.48 5.02", "from_the_nearest_atom_with_the_most_spin_Å": 2.65, "neighbours": "4 Al at 1.81 to 2.03 Å", "spin_on_each_atom": {"HSE06": 0.026, "DD-PBE0": 0.024, "r²SCAN": 0.032, "PBEsol": 0.04}, "spin_in_its_sphere_in_HSE06": {"s": 0.001, "p": 0.024}, "isotropic_a_MHz": {"HSE06": -3.21, "DD-PBE0": -3.47, "r²SCAN": -3.95, "PBEsol": -2.32}, "core's_part_of_a_in_HSE06_MHz": 1.95, "axial_b_MHz": {"HSE06": -2.57, "DD-PBE0": -2.34, "r²SCAN": -3.04, "PBEsol": -3.45}, "principal_values_in_HSE06_MHz": [-8.36, -0.65, -0.63], "axis_of_b_in_HSE06": "0.48 0.56 0.68", "quadrupole_coupling_eQVzz/h_MHz": {"HSE06": -1.1, "DD-PBE0": -1.11, "r²SCAN": -1.06, "PBEsol": -1.03}, "η_in_HSE06": 0.64}, {"nucleus": "¹⁷O", "count": 1, "place_Å": "1.08 1.55 -4.20", "from_the_nearest_atom_with_the_most_spin_Å": 7.72, "neighbours": "3 Al at 1.76 to 1.84 Å", "spin_on_each_atom": {"HSE06": 0.02, "DD-PBE0": 0.017, "r²SCAN": 0.028, "PBEsol": 0.035}, "spin_in_its_sphere_in_HSE06": {"s": 0.001, "p": 0.017}, "isotropic_a_MHz": {"HSE06": -2.98, "DD-PBE0": -2.88, "r²SCAN": -3.95, "PBEsol": -3.25}, "core's_part_of_a_in_HSE06_MHz": 1.36, "axial_b_MHz": {"HSE06": -1.98, "DD-PBE0": -1.8, "r²SCAN": -2.62, "PBEsol": -2.97}, "principal_values_in_HSE06_MHz": [-6.93, -1.02, -0.98], "axis_of_b_in_HSE06": "0.71 0.49 -0.51", "quadrupole_coupling_eQVzz/h_MHz": {"HSE06": 4.13, "DD-PBE0": 4.17, "r²SCAN": 3.88, "PBEsol": 3.67}, "η_in_HSE06": 0.21}], "agreement_between_methods": {"about": "Each is against HSE06. The overlap is 1 − Σ|s − s′|/Σ(|s| + |s′|) over all atoms, and is 1 where their spins are the same. The counts and the mean are over the shells above that have a principal value of 5 MHz or more in HSE06, and the mean is of the changes' sizes, in the principal value whose axis lies nearest to that of HSE06's largest.", "DD-PBE0": {"overlap_of_the_atoms'_spins": 0.98, "shells_with_the_same_sign_of_a": "7 of 7", "same_strongest_shell": true, "mean_change_in_the_largest_principal_value_percent": 4}, "r²SCAN": {"overlap_of_the_atoms'_spins": 0.96, "shells_with_the_same_sign_of_a": "7 of 7", "same_strongest_shell": true, "mean_change_in_the_largest_principal_value_percent": 14}, "PBEsol": {"overlap_of_the_atoms'_spins": 0.88, "shells_with_the_same_sign_of_a": "7 of 7", "same_strongest_shell": true, "mean_change_in_the_largest_principal_value_percent": 17}}, "host_crystal": {"space_group": "C2/m", "primitive_cell_Å": ["0.0000 2.9100 0.0000", "-1.3533 0.0000 5.4554", "5.9045 -1.4550 -0.0128"], "supercell_matrix": [[4, -1, 0], [1, -1, -2], [3, 2, 1]], "nearest_image_Å": 12.9}, "run_times": ["a rough start in PBEsol or PBEsol+U, an HSE06 relaxation, and the couplings in HSE06 and then in the three other methods, in VASP (189 atoms): 11,623 s on 16 vCPUs (AMD EPYC)."]}